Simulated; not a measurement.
{"formula": "SrSi2B2O8", "space_group": "Pnma", "property": "infrared spectrum", "method": {"name": "r²SCAN, from the harmonic vibrations at Γ and the Born charges", "program": "dft", "known_error": "In our tests of r²SCAN on 200 measured infrared and Raman lines of 41 crystals, half of the frequencies were within 1.6% and nine in ten within 7%, soft ones worst, but no intensity was compared with a measurement."}, "notes": ["By symmetry, the optical modes are 21Ag + 18B1g + 21B2g + 18B3g, seen in Raman spectra alone; 20B1u + 17B2u + 20B3u, seen in infrared spectra alone; and 18Au, seen in neither.", "Only a few kinds of bond are examined in naming a mode's motion, so it may also stretch others.", "The lines are at their harmonic, transverse frequencies. Stability away from Γ wasn't calculated. Intensities are areas, averaged over directions and for a mole of the formula as it's written. A relative one has the largest as 100, and is null where symmetry forbids the line. Brackets give the direction of the field that is absorbed. Only the main shares of the kinetic energy are given.", "The remaining notes are on the crystal's structure and ground state.", "The gap in r²SCAN is typically 20 to 30% too narrow, by our tests."], "structure": {"cell": {"a": 8.154, "b": 7.93, "c": 8.94}, "sites": [["Sr", "4c", 0.1127, 0.25, 0.0786], ["Si", "8d", 0.0611, 0.059, 0.6914], ["B", "8d", 0.235, 0.0819, 0.4158], ["O", "4c", 0.3048, 0.25, 0.4124], ["O", "4c", 0.4924, 0.25, 0.8268], ["O", "8d", 0.0895, 0.0726, 0.3213], ["O", "8d", 0.1344, 0.0359, 0.8594], ["O", "8d", 0.2007, 0.0176, 0.568]], "relaxed_in": "r²SCAN", "starting_structure": "a measured one from the Crystallography Open Database"}, "values": {"infrared_active_lines": 57, "strongest_line_cm-1": 930, "its_intensity_km_per_mol": 2321, "total_intensity_km_per_mol": 11299, "highest_polar_longitudinal_frequency_cm-1": 1217, "lines": [{"frequency_cm-1": 87, "symmetry": "Ag", "relative_intensity": null, "raman_active": true, "kinetic_energy": "O 53%, Sr 43%"}, {"frequency_cm-1": 97, "symmetry": "B2u (∥ b)", "relative_intensity": 0, "raman_active": false, "kinetic_energy": "O 70%, Si 15%"}, {"frequency_cm-1": 101, "symmetry": "B2g", "relative_intensity": null, "raman_active": true, "kinetic_energy": "Sr 70%, O 28%"}, {"frequency_cm-1": 101, "symmetry": "Ag", "relative_intensity": null, "raman_active": true, "kinetic_energy": "Sr 77%, O 20%"}, {"frequency_cm-1": 108, "symmetry": "B1g", "relative_intensity": null, "raman_active": true, "kinetic_energy": "O 72%, Sr 20%"}, {"frequency_cm-1": 112, "symmetry": "B1u (∥ c)", "relative_intensity": 0, "raman_active": false, "kinetic_energy": "Sr 86%"}, {"frequency_cm-1": 113, "symmetry": "B2g", "relative_intensity": null, "raman_active": true, "kinetic_energy": "Sr 59%, O 37%"}, {"frequency_cm-1": 117, "symmetry": "B3g", "relative_intensity": null, "raman_active": true, "kinetic_energy": "Sr 87%"}, {"frequency_cm-1": 125, "symmetry": "Au", "relative_intensity": null, "raman_active": false, "kinetic_energy": "Sr 96%"}, {"frequency_cm-1": 128, "symmetry": "B3u (∥ a)", "relative_intensity": 0, "raman_active": false, "kinetic_energy": "Sr 89%"}, {"frequency_cm-1": 130, "symmetry": "Ag", "relative_intensity": null, "raman_active": true, "kinetic_energy": "O 46%, Sr 42%"}, {"frequency_cm-1": 132, "symmetry": "B3u (∥ a)", "relative_intensity": 1, "raman_active": false, "kinetic_energy": "O 75%, Sr 19%"}, {"frequency_cm-1": 140, "symmetry": "B1u (∥ c)", "relative_intensity": 1, "raman_active": false, "kinetic_energy": "O 72%, Sr 21%"}, {"frequency_cm-1": 147, "symmetry": "B1g", "relative_intensity": null, "raman_active": true, "kinetic_energy": "Sr 67%, O 23%"}, {"frequency_cm-1": 147, "symmetry": "B2g", "relative_intensity": null, "raman_active": true, "kinetic_energy": "Sr 53%, O 45%"}, {"frequency_cm-1": 156, "symmetry": "B1u (∥ c)", "relative_intensity": 3, "raman_active": false, "kinetic_energy": "O 47%, Sr 43%"}, {"frequency_cm-1": 159, "symmetry": "B3u (∥ a)", "relative_intensity": 3, "raman_active": false, "kinetic_energy": "Sr 58%, O 37%"}, {"frequency_cm-1": 161, "symmetry": "B2u (∥ b)", "relative_intensity": 4, "raman_active": false, "kinetic_energy": "Sr 62%, O 24%"}, {"frequency_cm-1": 163, "symmetry": "Ag", "relative_intensity": null, "raman_active": true, "kinetic_energy": "O 72%, Si 16%"}, {"frequency_cm-1": 164, "symmetry": "Au", "relative_intensity": null, "raman_active": false, "kinetic_energy": "O 67%, Si 24%"}, {"frequency_cm-1": 179, "symmetry": "B3g", "relative_intensity": null, "raman_active": true, "kinetic_energy": "O 93%"}, {"frequency_cm-1": 180, "symmetry": "Ag", "relative_intensity": null, "raman_active": true, "kinetic_energy": "O 68%, Sr 22%"}, {"frequency_cm-1": 188, "symmetry": "B1g", "relative_intensity": null, "raman_active": true, "kinetic_energy": "O 69%, Si 21%"}, {"frequency_cm-1": 195, "symmetry": "B2g", "relative_intensity": null, "raman_active": true, "kinetic_energy": "O 63%, Si 24%"}, {"frequency_cm-1": 195, "symmetry": "Au", "relative_intensity": null, "raman_active": false, "kinetic_energy": "O 65%, Si 23%"}, {"frequency_cm-1": 207, "symmetry": "B1g", "relative_intensity": null, "raman_active": true, "kinetic_energy": "O 78%"}, {"frequency_cm-1": 209, "symmetry": "Au", "relative_intensity": null, "raman_active": false, "kinetic_energy": "O 88%"}, {"frequency_cm-1": 210, "symmetry": "B3g", "relative_intensity": null, "raman_active": true, "kinetic_energy": "O 64%, Si 30%"}, {"frequency_cm-1": 214, "symmetry": "B1u (∥ c)", "relative_intensity": 1, "raman_active": false, "kinetic_energy": "O 66%, Sr 16%"}, {"frequency_cm-1": 231, "symmetry": "B2g", "relative_intensity": null, "raman_active": true, "kinetic_energy": "O 85%"}, {"frequency_cm-1": 238, "symmetry": "Ag", "relative_intensity": null, "raman_active": true, "kinetic_energy": "O 66%, Si 25%"}, {"frequency_cm-1": 257, "symmetry": "B3u (∥ a)", "relative_intensity": 0, "raman_active": false, "kinetic_energy": "O 79%, Si 17%"}, {"frequency_cm-1": 258, "symmetry": "B3g", "relative_intensity": null, "raman_active": true, "kinetic_energy": "O 74%"}, {"frequency_cm-1": 265, "symmetry": "B2g", "relative_intensity": null, "raman_active": true, "kinetic_energy": "O 86%"}, {"frequency_cm-1": 266, "symmetry": "B1u (∥ c)", "relative_intensity": 0, "raman_active": false, "kinetic_energy": "O 96%"}, {"frequency_cm-1": 268, "symmetry": "B3u (∥ a)", "relative_intensity": 0, "raman_active": false, "kinetic_energy": "O 85%"}, {"frequency_cm-1": 291, "symmetry": "Au", "relative_intensity": null, "raman_active": false, "kinetic_energy": "O 70%, Si 20%"}, {"frequency_cm-1": 297, "symmetry": "B1g", "relative_intensity": null, "raman_active": true, "kinetic_energy": "O 68%, Si 20%"}, {"frequency_cm-1": 300, "symmetry": "B3u (∥ a)", "relative_intensity": 0, "raman_active": false, "kinetic_energy": "O 96%"}, {"frequency_cm-1": 300, "symmetry": "B2u (∥ b)", "relative_intensity": 0, "raman_active": false, "kinetic_energy": "O 87%"}, {"frequency_cm-1": 300, "symmetry": "B1u (∥ c)", "relative_intensity": 0, "raman_active": false, "kinetic_energy": "O 79%, Si 16%"}, {"frequency_cm-1": 302, "symmetry": "Ag", "relative_intensity": null, "raman_active": true, "kinetic_energy": "O 91%"}, {"frequency_cm-1": 308, "symmetry": "B3g", "relative_intensity": null, "raman_active": true, "kinetic_energy": "O 66%, Si 29%"}, {"frequency_cm-1": 317, "symmetry": "B2g", "relative_intensity": null, "raman_active": true, "kinetic_energy": "O 87%"}, {"frequency_cm-1": 320, "symmetry": "B1g", "relative_intensity": null, "raman_active": true, "kinetic_energy": "O 50%, Si 38%"}, {"frequency_cm-1": 325, "symmetry": "Au", "relative_intensity": null, "raman_active": false, "kinetic_energy": "O 69%, Si 30%"}, {"frequency_cm-1": 328, "symmetry": "B2u (∥ b)", "relative_intensity": 0, "raman_active": false, "kinetic_energy": "O 94%"}, {"frequency_cm-1": 330, "symmetry": "B2g", "relative_intensity": null, "raman_active": true, "kinetic_energy": "O 78%"}, {"frequency_cm-1": 339, "symmetry": "Ag", "relative_intensity": null, "raman_active": true, "kinetic_energy": "O 76%, Si 16%"}, {"frequency_cm-1": 345, "symmetry": "B1u (∥ c)", "relative_intensity": 0, "raman_active": false, "kinetic_energy": "O 87%"}, {"frequency_cm-1": 363, "symmetry": "B3g", "relative_intensity": null, "raman_active": true, "kinetic_energy": "O 47%, Si 40%"}, {"frequency_cm-1": 378, "symmetry": "B3u (∥ a)", "relative_intensity": 3, "raman_active": false, "kinetic_energy": "O 79%, Si 15%"}, {"frequency_cm-1": 379, "symmetry": "B2u (∥ b)", "relative_intensity": 0, "raman_active": false, "kinetic_energy": "O 63%, Si 31%"}, {"frequency_cm-1": 396, "symmetry": "B1u (∥ c)", "relative_intensity": 4, "raman_active": false, "kinetic_energy": "O 87%"}, {"frequency_cm-1": 396, "symmetry": "B3g", "relative_intensity": null, "raman_active": true, "kinetic_energy": "O 75%, Si 21%"}, {"frequency_cm-1": 397, "symmetry": "B3u (∥ a)", "relative_intensity": 0, "raman_active": false, "kinetic_energy": "O 97%"}, {"frequency_cm-1": 407, "symmetry": "B2g", "relative_intensity": null, "raman_active": true, "kinetic_energy": "O 84%"}, {"frequency_cm-1": 417, "symmetry": "Ag", "relative_intensity": null, "raman_active": true, "kinetic_energy": "O 78%, Si 19%"}, {"frequency_cm-1": 417, "symmetry": "B2u (∥ b)", "relative_intensity": 9, "raman_active": false, "kinetic_energy": "O 46%, Si 37%, B 16%"}, {"frequency_cm-1": 419, "symmetry": "Au", "relative_intensity": null, "raman_active": false, "kinetic_energy": "O 78%"}, {"frequency_cm-1": 425, "symmetry": "B1g", "relative_intensity": null, "raman_active": true, "kinetic_energy": "O 54%, Si 43%"}, {"frequency_cm-1": 429, "symmetry": "Ag", "relative_intensity": null, "raman_active": true, "kinetic_energy": "O 87%"}, {"frequency_cm-1": 430, "symmetry": "B1u (∥ c)", "relative_intensity": 7, "raman_active": false, "kinetic_energy": "O 83%"}, {"frequency_cm-1": 432, "symmetry": "Au", "relative_intensity": null, "raman_active": false, "kinetic_energy": "O 51%, Si 44%"}, {"frequency_cm-1": 447, "symmetry": "B2u (∥ b)", "relative_intensity": 0, "raman_active": false, "kinetic_energy": "O 62%, Si 37%"}, {"frequency_cm-1": 453, "symmetry": "B2g", "relative_intensity": null, "raman_active": true, "kinetic_energy": "O 83%"}, {"frequency_cm-1": 453, "symmetry": "B3u (∥ a)", "relative_intensity": 1, "raman_active": false, "kinetic_energy": "O 84%"}, {"frequency_cm-1": 456, "symmetry": "B1g", "relative_intensity": null, "raman_active": true, "kinetic_energy": "O 69%, Si 24%"}, {"frequency_cm-1": 459, "symmetry": "B3g", "relative_intensity": null, "raman_active": true, "kinetic_energy": "O 61%, Si 32%"}, {"frequency_cm-1": 468, "symmetry": "B1u (∥ c)", "relative_intensity": 5, "raman_active": false, "kinetic_energy": "O 85%"}, {"frequency_cm-1": 468, "symmetry": "Ag", "relative_intensity": null, "raman_active": true, "kinetic_energy": "O 96%"}, {"frequency_cm-1": 473, "symmetry": "B3u (∥ a)", "relative_intensity": 3, "raman_active": false, "kinetic_energy": "O 72%, Si 19%"}, {"frequency_cm-1": 510, "symmetry": "B2g", "relative_intensity": null, "raman_active": true, "kinetic_energy": "O 73%, Si 22%"}, {"frequency_cm-1": 522, "symmetry": "B2u (∥ b)", "relative_intensity": 1, "raman_active": false, "kinetic_energy": "O 84%"}, {"frequency_cm-1": 522, "symmetry": "B3u (∥ a)", "relative_intensity": 3, "raman_active": false, "kinetic_energy": "O 87%"}, {"frequency_cm-1": 533, "symmetry": "B2g", "relative_intensity": null, "raman_active": true, "kinetic_energy": "O 77%"}, {"frequency_cm-1": 546, "symmetry": "B3g", "relative_intensity": null, "raman_active": true, "kinetic_energy": "O 73%, Si 18%"}, {"frequency_cm-1": 550, "symmetry": "B1u (∥ c)", "relative_intensity": 0, "raman_active": false, "kinetic_energy": "O 84%, Si 15%"}, {"frequency_cm-1": 561, "symmetry": "Ag", "relative_intensity": null, "raman_active": true, "kinetic_energy": "O 72%, Si 27%"}, {"frequency_cm-1": 562, "symmetry": "B1g", "relative_intensity": null, "raman_active": true, "kinetic_energy": "O 84%"}, {"frequency_cm-1": 570, "symmetry": "Au", "relative_intensity": null, "raman_active": false, "kinetic_energy": "O 86%"}, {"frequency_cm-1": 577, "symmetry": "B2g", "relative_intensity": null, "raman_active": true, "kinetic_energy": "O 86%"}, {"frequency_cm-1": 588, "symmetry": "Ag", "relative_intensity": null, "raman_active": true, "kinetic_energy": "O 86%"}, {"frequency_cm-1": 595, "symmetry": "Au", "relative_intensity": null, "raman_active": false, "kinetic_energy": "O 81%"}, {"frequency_cm-1": 604, "symmetry": "B1u (∥ c)", "relative_intensity": 7, "raman_active": false, "kinetic_energy": "O 86%"}, {"frequency_cm-1": 605, "symmetry": "B2u (∥ b)", "relative_intensity": 11, "raman_active": false, "kinetic_energy": "O 77%"}, {"frequency_cm-1": 606, "symmetry": "B3u (∥ a)", "relative_intensity": 0, "raman_active": false, "kinetic_energy": "O 75%, Si 21%"}, {"frequency_cm-1": 612, "symmetry": "B3g", "relative_intensity": null, "raman_active": true, "kinetic_energy": "O 90%"}, {"frequency_cm-1": 615, "symmetry": "B1g", "relative_intensity": null, "raman_active": true, "kinetic_energy": "O 87%"}, {"frequency_cm-1": 619, "symmetry": "Ag", "relative_intensity": null, "raman_active": true, "kinetic_energy": "O 86%"}, {"frequency_cm-1": 620, "symmetry": "B2g", "relative_intensity": null, "raman_active": true, "kinetic_energy": "O 73%, Si 23%"}, {"frequency_cm-1": 634, "symmetry": "B3u (∥ a)", "relative_intensity": 13, "raman_active": false, "kinetic_energy": "O 78%, Si 20%"}, {"frequency_cm-1": 646, "symmetry": "B1u (∥ c)", "relative_intensity": 2, "raman_active": false, "kinetic_energy": "O 77%, Si 22%"}, {"frequency_cm-1": 668, "symmetry": "B1g", "relative_intensity": null, "raman_active": true, "kinetic_energy": "O 59%, B 37%"}, {"frequency_cm-1": 683, "symmetry": "B2u (∥ b)", "relative_intensity": 9, "raman_active": false, "kinetic_energy": "O 54%, B 35%"}, {"frequency_cm-1": 697, "symmetry": "B3u (∥ a)", "relative_intensity": 2, "raman_active": false, "kinetic_energy": "O 53%, Si 35%"}, {"frequency_cm-1": 713, "symmetry": "B3g", "relative_intensity": null, "raman_active": true, "kinetic_energy": "O 54%, B 30%, Si 15%"}, {"frequency_cm-1": 719, "symmetry": "Au", "relative_intensity": null, "raman_active": false, "kinetic_energy": "O 53%, B 32%, Si 16%"}, {"frequency_cm-1": 735, "symmetry": "B2g", "relative_intensity": null, "raman_active": true, "kinetic_energy": "O 60%, Si 34%"}, {"frequency_cm-1": 737, "symmetry": "B1u (∥ c)", "relative_intensity": 2, "raman_active": false, "kinetic_energy": "Si 47%, O 44%"}, {"frequency_cm-1": 764, "symmetry": "Ag", "relative_intensity": null, "raman_active": true, "kinetic_energy": "Si 55%, O 41%"}, {"frequency_cm-1": 770, "symmetry": "B3g", "relative_intensity": null, "raman_active": true, "kinetic_energy": "B 58%, O 34%"}, {"frequency_cm-1": 817, "symmetry": "B2u (∥ b)", "relative_intensity": 2, "raman_active": false, "kinetic_energy": "B 45%, O 37%, Si 18%"}, {"frequency_cm-1": 853, "symmetry": "Au", "relative_intensity": null, "raman_active": false, "kinetic_energy": "B 59%, O 31%", "motion": "stretches B–O"}, {"frequency_cm-1": 856, "symmetry": "B1g", "relative_intensity": null, "raman_active": true, "kinetic_energy": "B 75%, O 22%", "motion": "stretches B–O"}, {"frequency_cm-1": 857, "symmetry": "B3u (∥ a)", "relative_intensity": 0, "raman_active": false, "kinetic_energy": "B 48%, Si 32%, O 19%"}, {"frequency_cm-1": 861, "symmetry": "B2u (∥ b)", "relative_intensity": 30, "raman_active": false, "kinetic_energy": "B 68%, O 28%", "motion": "stretches B–O"}, {"frequency_cm-1": 861, "symmetry": "Au", "relative_intensity": null, "raman_active": false, "kinetic_energy": "B 71%, O 20%", "motion": "stretches B–O"}, {"frequency_cm-1": 873, "symmetry": "B2g", "relative_intensity": null, "raman_active": true, "kinetic_energy": "Si 39%, B 35%, O 26%"}, {"frequency_cm-1": 880, "symmetry": "B1u (∥ c)", "relative_intensity": 30, "raman_active": false, "kinetic_energy": "B 77%", "motion": "stretches B–O"}, {"frequency_cm-1": 884, "symmetry": "Ag", "relative_intensity": null, "raman_active": true, "kinetic_energy": "B 69%, O 27%", "motion": "stretches B–O"}, {"frequency_cm-1": 899, "symmetry": "B1g", "relative_intensity": null, "raman_active": true, "kinetic_energy": "B 66%, O 17%, Si 17%", "motion": "stretches B–O"}, {"frequency_cm-1": 916, "symmetry": "Au", "relative_intensity": null, "raman_active": false, "kinetic_energy": "O 63%, Si 33%"}, {"frequency_cm-1": 917, "symmetry": "Ag", "relative_intensity": null, "raman_active": true, "kinetic_energy": "O 37%, B 36%, Si 27%", "motion": "stretches B–O"}, {"frequency_cm-1": 920, "symmetry": "B1u (∥ c)", "relative_intensity": 50, "raman_active": false, "kinetic_energy": "O 61%, Si 28%"}, {"frequency_cm-1": 923, "symmetry": "B3g", "relative_intensity": null, "raman_active": true, "kinetic_energy": "O 61%, B 21%, Si 18%", "motion": "stretches B–O"}, {"frequency_cm-1": 930, "symmetry": "B3u (∥ a)", "relative_intensity": 100, "raman_active": false, "kinetic_energy": "O 49%, B 36%", "motion": "stretches B–O"}, {"frequency_cm-1": 932, "symmetry": "B1g", "relative_intensity": null, "raman_active": true, "kinetic_energy": "O 50%, Si 35%"}, {"frequency_cm-1": 946, "symmetry": "B3g", "relative_intensity": null, "raman_active": true, "kinetic_energy": "B 73%, O 24%", "motion": "stretches B–O"}, {"frequency_cm-1": 947, "symmetry": "B2u (∥ b)", "relative_intensity": 0, "raman_active": false, "kinetic_energy": "O 63%, Si 28%"}, {"frequency_cm-1": 951, "symmetry": "B1u (∥ c)", "relative_intensity": 26, "raman_active": false, "kinetic_energy": "O 39%, B 32%, Si 29%"}, {"frequency_cm-1": 953, "symmetry": "Ag", "relative_intensity": null, "raman_active": true, "kinetic_energy": "B 48%, O 37%, Si 16%", "motion": "stretches B–O"}, {"frequency_cm-1": 959, "symmetry": "B2g", "relative_intensity": null, "raman_active": true, "kinetic_energy": "B 53%, O 46%", "motion": "stretches B–O"}, {"frequency_cm-1": 967, "symmetry": "Au", "relative_intensity": null, "raman_active": false, "kinetic_energy": "O 61%, B 29%", "motion": "stretches B–O"}, {"frequency_cm-1": 968, "symmetry": "B2u (∥ b)", "relative_intensity": 37, "raman_active": false, "kinetic_energy": "O 60%, B 34%", "motion": "stretches B–O"}, {"frequency_cm-1": 969, "symmetry": "Ag", "relative_intensity": null, "raman_active": true, "kinetic_energy": "B 50%, O 36%"}, {"frequency_cm-1": 976, "symmetry": "B3u (∥ a)", "relative_intensity": 0, "raman_active": false, "kinetic_energy": "B 41%, O 35%, Si 24%"}, {"frequency_cm-1": 978, "symmetry": "B3g", "relative_intensity": null, "raman_active": true, "kinetic_energy": "O 61%, Si 22%, B 17%", "motion": "stretches B–O"}, {"frequency_cm-1": 984, "symmetry": "B1g", "relative_intensity": null, "raman_active": true, "kinetic_energy": "O 72%, Si 24%"}, {"frequency_cm-1": 984, "symmetry": "B2g", "relative_intensity": null, "raman_active": true, "kinetic_energy": "B 60%, O 28%", "motion": "stretches B–O"}, {"frequency_cm-1": 1004, "symmetry": "B1g", "relative_intensity": null, "raman_active": true, "kinetic_energy": "O 63%, B 27%", "motion": "stretches B–O"}, {"frequency_cm-1": 1004, "symmetry": "Ag", "relative_intensity": null, "raman_active": true, "kinetic_energy": "O 67%, Si 28%"}, {"frequency_cm-1": 1006, "symmetry": "B3g", "relative_intensity": null, "raman_active": true, "kinetic_energy": "O 68%, Si 16%, B 16%", "motion": "stretches B–O"}, {"frequency_cm-1": 1016, "symmetry": "B2u (∥ b)", "relative_intensity": 44, "raman_active": false, "kinetic_energy": "O 67%, B 19%", "motion": "stretches B–O"}, {"frequency_cm-1": 1017, "symmetry": "B2g", "relative_intensity": null, "raman_active": true, "kinetic_energy": "O 42%, B 34%, Si 24%"}, {"frequency_cm-1": 1018, "symmetry": "Au", "relative_intensity": null, "raman_active": false, "kinetic_energy": "O 70%, B 16%", "motion": "stretches B–O"}, {"frequency_cm-1": 1023, "symmetry": "B1u (∥ c)", "relative_intensity": 6, "raman_active": false, "kinetic_energy": "B 72%, O 17%", "motion": "stretches B–O"}, {"frequency_cm-1": 1031, "symmetry": "B3u (∥ a)", "relative_intensity": 0, "raman_active": false, "kinetic_energy": "B 43%, O 39%, Si 18%"}, {"frequency_cm-1": 1055, "symmetry": "B1g", "relative_intensity": null, "raman_active": true, "kinetic_energy": "O 96%"}, {"frequency_cm-1": 1077, "symmetry": "B2g", "relative_intensity": null, "raman_active": true, "kinetic_energy": "O 59%, Si 22%, B 19%"}, {"frequency_cm-1": 1090, "symmetry": "B1u (∥ c)", "relative_intensity": 16, "raman_active": false, "kinetic_energy": "O 62%, B 30%", "motion": "stretches B–O"}, {"frequency_cm-1": 1099, "symmetry": "Au", "relative_intensity": null, "raman_active": false, "kinetic_energy": "O 74%, B 16%"}, {"frequency_cm-1": 1110, "symmetry": "B3g", "relative_intensity": null, "raman_active": true, "kinetic_energy": "O 73%, B 16%"}, {"frequency_cm-1": 1116, "symmetry": "B2u (∥ b)", "relative_intensity": 12, "raman_active": false, "kinetic_energy": "O 73%"}, {"frequency_cm-1": 1119, "symmetry": "Ag", "relative_intensity": null, "raman_active": true, "kinetic_energy": "O 58%, B 36%", "motion": "stretches B–O"}, {"frequency_cm-1": 1120, "symmetry": "B3u (∥ a)", "relative_intensity": 3, "raman_active": false, "kinetic_energy": "O 51%, B 44%", "motion": "stretches B–O"}, {"frequency_cm-1": 1134, "symmetry": "Au", "relative_intensity": null, "raman_active": false, "kinetic_energy": "O 70%, Si 16%", "motion": "stretches B–O"}, {"frequency_cm-1": 1134, "symmetry": "B2u (∥ b)", "relative_intensity": 1, "raman_active": false, "kinetic_energy": "O 67%, B 19%", "motion": "stretches B–O"}, {"frequency_cm-1": 1135, "symmetry": "B1u (∥ c)", "relative_intensity": 2, "raman_active": false, "kinetic_energy": "O 63%, B 19%, Si 17%", "motion": "stretches B–O"}, {"frequency_cm-1": 1136, "symmetry": "B3g", "relative_intensity": null, "raman_active": true, "kinetic_energy": "O 71%, Si 17%"}, {"frequency_cm-1": 1136, "symmetry": "B3u (∥ a)", "relative_intensity": 23, "raman_active": false, "kinetic_energy": "O 61%, B 27%", "motion": "stretches B–O"}, {"frequency_cm-1": 1150, "symmetry": "B1g", "relative_intensity": null, "raman_active": true, "kinetic_energy": "O 66%, B 19%, Si 15%", "motion": "stretches B–O"}, {"frequency_cm-1": 1175, "symmetry": "B2g", "relative_intensity": null, "raman_active": true, "kinetic_energy": "O 55%, B 36%", "motion": "stretches B–O"}]}, "ground_state": {"method": "r²SCAN", "program": "dft", "energy_above_hull_meV_per_atom": 0, "magnetic_order": "none"}, "notes_on_the_results": {"notes": ["The Born charges, as means over directions and each element's atoms, are 2.52 for Sr, 3.24 for Si, 2.59 for B and −1.77 for O. A line's dipole needn't follow from the mean Born charges, since their principal values run from −2.82 to −1.07 for O."]}, "run_times": {"this_property": ["r²SCAN DFPT Γ-point phonons, permittivity and Born charges with their ground state (52 atoms, 3×3×3 k-mesh, further k-points of its own for the field's response): 3.0 min on 16 vCPUs (AMD EPYC)."]}}